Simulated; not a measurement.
{"material": "Pt7Cu", "structure_type": "space group Fm-3m", "space_group": "Fm-3m (225)", "method": "Plane-wave PAW DFT, on a perfect, fully ordered crystal. r²SCAN, PBEsol and RPBE each relaxed it at 0 K within its space group, and searched its primitive cell for a lower electronic or magnetic state. Each keeps its own lattice. The main method is r²SCAN, whose lattice and moments any further method takes, with no such search. Spin–orbit coupling is left out unless it's named. The linearised Boltzmann equation was solved with harmonic phonons and their couplings from density-functional perturbation theory. It leaves out thermal expansion, anharmonicity, defects, and scattering by other electrons or by spins. A mean resistivity is that of the mean conductivity. A mean free path is the Fermi surface's ρλ over the resistivity, unless it's weighted by the current.", "lab_check": "This method missed its lab check. At room temperature the main method differed from the measured phonon-limited resistivities of 10 compounds by a factor of 1.6 on average (7 too low). Studies of one compound can differ by 70%. It differed from 16 less certain values, most of which include defects' resistance, by a factor of 1.9 on average (15 too low).", "conventional_cell_by_method": {"r²SCAN": {"a_A": 7.8084}, "PBEsol": {"a_A": 7.7642}, "RPBE": {"a_A": 7.9177}}, "primitive_cell_in_r²SCAN": {"vectors_A": [[0.0, 3.9042, 3.9042], [3.9042, 0.0, 3.9042], [3.9042, 3.9042, 0.0]], "fractional_sites": [["Pt", 0.0, 0.0, 0.0], ["Pt", 0.5, 0.0, 0.0], ["Pt", 0.0, 0.5, 0.5], ["Pt", 0.0, 0.5, 0.0], ["Pt", 0.5, 0.0, 0.5], ["Pt", 0.0, 0.0, 0.5], ["Pt", 0.5, 0.5, 0.0], ["Cu", 0.5, 0.5, 0.5]]}, "by_method": {"r²SCAN": {"resistivity_uohm_cm": {"295 K": 9.79, "373 K": 12.4, "673 K": 21.4}, "at_295_K": {"mean_free_path_nm": 5.11, "current_weighted_mean_free_path_nm": 6.55}, "on_the_0_K_Fermi_surface": {"electron_phonon_coupling": 0.467, "transport_coupling": 0.474, "log_mean_phonon_meV": 11.3, "squared_plasma_energy_eV2": 54.2}}, "PBEsol": {"resistivity_uohm_cm": {"295 K": 8.02, "373 K": 10.2, "673 K": 18.1}, "at_295_K": {"mean_free_path_nm": 6.02, "current_weighted_mean_free_path_nm": 7.4}, "on_the_0_K_Fermi_surface": {"electron_phonon_coupling": 0.389, "transport_coupling": 0.391, "log_mean_phonon_meV": 12.3, "squared_plasma_energy_eV2": 54.8}}, "RPBE": {"resistivity_uohm_cm": {"295 K": 10.2, "373 K": 12.9, "673 K": 22.3}, "at_295_K": {"mean_free_path_nm": 4.96, "current_weighted_mean_free_path_nm": 6.26}, "on_the_0_K_Fermi_surface": {"electron_phonon_coupling": 0.43, "transport_coupling": 0.438, "log_mean_phonon_meV": 10.8, "squared_plasma_energy_eV2": 48.3}}, "r²SCAN with spin–orbit coupling": {"resistivity_uohm_cm": {"295 K": 13.4, "373 K": 17.1, "673 K": 29.7}, "at_295_K": {"mean_free_path_nm": 4.37, "current_weighted_mean_free_path_nm": 5.41}, "on_the_0_K_Fermi_surface": {"electron_phonon_coupling": 0.459, "transport_coupling": 0.465, "log_mean_phonon_meV": 11.6, "squared_plasma_energy_eV2": 39.0}}}, "mean_resistivity_at_295_K": {"range_across_methods_as_percent_of_their_mean": 52.0, "over_copper's_in_the_same_functional": {"r²SCAN": 5.91, "PBEsol": 4.94, "RPBE": 5.48, "r²SCAN with spin–orbit coupling": 8.09}}, "convergence_in_r²SCAN_at_295_K": {"meshes": {"electrons": [12, 12, 12], "phonons": [3, 3, 3], "scattering": [12, 12, 12]}, "compared_with": {"electrons": [20, 20, 20], "phonons": [5, 5, 5], "scattering": [18, 18, 18]}, "largest_change_of_the_resistivity_along_an_axis_percent": 0.0}, "run_times": ["r²SCAN relaxation of the crystal, with a search for lower electronic states, in the DFT code (8 atoms): 242 s on 32 vCPUs (Intel Xeon).", "PBEsol relaxation of the crystal, with a search for lower electronic states, in the DFT code (8 atoms): 69 s on 32 vCPUs (Intel Xeon).", "RPBE relaxation of the crystal, with a search for lower electronic states, in the DFT code (8 atoms): 35 s on 32 vCPUs (AMD EPYC).", "r²SCAN phonons and phonon-limited resistivity, in the DFT code, 2 runs (8 atoms): 1,176 to 1,348 s each on 32 vCPUs (AMD EPYC, Intel Xeon).", "PBEsol phonons and phonon-limited resistivity, in the DFT code, 2 runs (8 atoms): 721 to 1,294 s each on 32 vCPUs (AMD EPYC, AMD EPYC 9755).", "RPBE phonons and phonon-limited resistivity, in the DFT code, 2 runs (8 atoms): 925 to 1,568 s each on 32 vCPUs (AMD EPYC 9755, Intel Xeon).", "r²SCAN with spin–orbit coupling phonons and phonon-limited resistivity, in the DFT code, 2 runs (8 atoms): 9,469 to 17,930 s each on 32 vCPUs (Intel Xeon).", "r²SCAN phonons and phonon-limited resistivity, in the DFT code (8 atoms): 469 s on one H100."]}